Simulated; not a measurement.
{"film": "amorphous In–Ga oxide (In:Ga = 1:2)", "defect": "one H in an oxygen vacancy", "method": "Plane-wave PAW DFT in VASP 6.6.1, with the potentials In_d, Ga_d_GW, Zn, O and H, at 450 eV, in a periodic amorphous cell of about 72 metal atoms, made self-consistent at the one k-point (¼, ¼, ¼). Each run begins with a rough one in PBEsol, which in a charged cell gives a BRMIX warning, as it starts from neutral atoms. Every run is a single point at a structure that r²SCAN relaxed in our DFT code, in a cell that a learned potential had quenched. A defect's structure is a minimum from a search about one site. It needn't be the lowest there, nor its charge the stable one. The cell has one defect for about 100 O, and a uniform background cancels any charge. Its O are matched to the perfect film's by the least movement, which also names any vacant site, and a distance from the defect is from the nearest of that site and its H. r²SCAN and LAK are meta-GGAs, and HSE06 is a screened hybrid. A quadrupole coupling, as NMR sees it, is C_Q = eQV_zz/h, where V_zz is the largest principal value in size of the electric field gradient at the nucleus, with the atoms at rest and no spin. η is that tensor's asymmetry, from 0 to 1, and near 1 the sign of C_Q means little. Q is 2.85783 for ²H, −25.58 for ¹⁷O, 772 for ¹¹⁵In, 107 for ⁷¹Ga and 122 for ⁶⁷Zn, in mb (Pyykkö, Mol. Phys. 116, 1328, 2018), the last good to 8%. The cores are frozen, so their polarisation is left out. The atoms described are any H, any hydroxyl's O, the nearest metal to any H on metal and, where electrons are trapped, the nearby metal or pair of metals whose spheres gain most s electrons in r²SCAN. Beside an H, those must also match the metals that hold the electrons in our DFT code. If that leaves no O or no metal, the most changed one is added, which is that within 4 Å whose 1s level the defect moves most, up or down. In, Ga and Zn count as bonded to O within 2.65, 2.35 and 2.5 Å, and to H within 2.45, 2.2 and 2.25, and H to O within 1.3.", "film's_making": "The film is modelled by 8 cubic, periodic and stoichiometric cells of 180 atoms, with no surface and no hydrogen of their own. A learned potential cooled each from a melt, at 10 K/ps from 1,900 to 700 K, at no pressure. r²SCAN relaxed the cells to zero pressure, though a cube keeps a shear stress of about 1 GPa, and aged them: it put a vacancy (neutral, and +2) or a proton at each O, or a hydride beside each metal atom, relaxed, undid that and relaxed again, and kept any form that was over 0.04 eV lower with no O–O or metal–metal bond. A wider search can still find lower ones. A sputtered or ALD film isn't made so, and its structure may differ.", "known_errors": "Against PySCF's r²SCAN with all electrons in 11 small molecules, the gradients at In, Ga and Zn were on average 10 to 12% too small with the usual potentials, and 2 to 4% with semicore ones, which free the next s and p shells. With either they were about 4% too small at O, and 3% too large at H. In four cells of amorphous InGaZnO₄, semicore potentials raised In's by 10%, Ga's by 9% and Zn's by 4%. No value here is corrected for that. In five defects' cells with the usual potentials, a cutoff of 600 eV or four k-points moved an element's in r²SCAN by under 1% on average. No larger cell was tried, and no second code has repeated a film.", "lab_check": "Against seven measured couplings of Zn, Ga and O in crystalline oxides and hydroxides, r²SCAN's median miss was 20%, which misses our bar of 15%, LAK's 20% and HSE06's 18%. r²SCAN's were 20 to 26% too small at three Ga, 43% at the one Zn, and up to 17% too large at three O. With semicore potentials, which we tried afterwards, its median miss was 18%. We found none at In or H, or in a film.", "series": "Quadrupole couplings: single H atoms in oxygen vacancies in amorphous In–Ga oxide (In:Ga = 1:2)", "cell": {"name": "cell 1, site 165", "atoms_with_no_defect": "In24 Ga48 O108", "side_Å": 13.02, "film's_density_g/cm³": 5.82}, "charge": "+1", "hydrogen_is": "H on metal", "metals_about_the_vacant_site_in_the_perfect_film": "InGa2", "atoms_within_4_Å_of_the_defect_or_described_below,_by_their_numbers_in_this_cell,_xyz_in_Å": "the vacant site: 0.02 0.26 -0.23; H 179: 0.00 0.00 0.00; Ga 36: -1.11 -0.68 0.92; Ga 59: 0.14 2.25 0.13; In 17: -0.11 0.22 -2.55; O 84: 0.40 2.02 -1.71; O 97: 0.73 1.72 1.75; O 100: -2.36 -1.29 -0.34; O 147: -2.01 0.67 1.86; O 163: 1.27 -1.16 2.43; O 109: -1.72 2.71 -0.18; O 156: 1.85 -2.38 -0.10; O 129: -0.27 -1.88 -2.47; O 102: 3.12 0.12 -0.10; In 1: 2.46 0.45 1.93; O 120: -1.28 -2.02 2.15; O 141: 2.13 -0.11 -2.63; Ga 34: 2.86 -1.37 -1.43; O 142: -2.12 0.66 -2.95; Ga 30: 0.74 -3.36 -1.33; Ga 40: -3.03 1.97 0.98; O 76: 1.29 3.72 0.11; Ga 70: 2.02 -2.78 1.74; O 103: -1.10 -3.69 -0.69; In 19: -3.64 -0.08 -1.63", "about_this_form": ["A wider search in r²SCAN has since found a lower form at this site and charge."], "nuclei": [{"nucleus": "²H of atom 179", "is": "an H on metal", "neighbours_(and_how_many_O_each_metal_has)": "Ga at 1.59 Å (3 O); nearest O at 2.56 and 2.68 Å", "C_Q_MHz": {"r²SCAN": 0.067, "LAK": 0.069, "HSE06": 0.067}, "η": {"r²SCAN": 0.11, "LAK": 0.12, "HSE06": 0.11}}, {"nucleus": "¹⁷O of atom 97", "is": "the most changed O within 4 Å", "neighbours_(and_how_many_O_each_metal_has)": "Ga at 1.81 Å (4 O), Ga at 1.91 Å (4 O), In at 2.14 Å (5 O)", "from_the_defect_Å": 2.56, "in_the_perfect_film": "Ga at 1.86 Å (4 O), Ga at 1.88 Å (5 O), In at 2.10 Å (5 O)", "moved_from_there_Å": 0.15, "in_the_perfect_film_in_r²SCAN": {"C_Q_MHz": 6.27, "η": 0.25}, "C_Q_MHz": {"r²SCAN": 6.33, "LAK": 6.01, "HSE06": 6.49}, "η": {"r²SCAN": 0.4, "LAK": 0.41, "HSE06": 0.4}}, {"nucleus": "⁷¹Ga of atom 36", "is": "the nearest metal to an H on metal", "neighbours": "O at 1.83, 1.87 and 1.88 Å; H at 1.59 Å; nearest metal In at 2.87 Å", "from_the_defect_Å": 1.59, "in_the_perfect_film": "O at 1.84, 1.84, 1.86 and 1.87 Å; nearest metal In at 2.88 Å", "moved_from_there_Å": 0.05, "in_the_perfect_film_in_r²SCAN": {"C_Q_MHz": -19.1, "η": 0.75}, "C_Q_MHz": {"r²SCAN": -21.3, "LAK": -21.3, "HSE06": -22.0}, "η": {"r²SCAN": 0.45, "LAK": 0.44, "HSE06": 0.46}}], "other_atoms_within_4_Å": {"columns": "the atom (and its neighbours), its distance from the defect in Å, C_Q in MHz in the perfect film in r²SCAN, the same here in r²SCAN, LAK and HSE06, and η here in r²SCAN", "rows": ["Ga 59 (4 O, was 5 O) 2.03 23.8 -27.4 -27.6 -28.4 0.81", "In 17 (5 O, was 6 O) 2.33 156 349 345 366 0.38", "O 84 (In2Ga, was In2Ga2) 2.33 1.72 5.62 5.31 5.85 0.19", "O 100 (In2Ga) 2.71 4.16 4.03 3.80 4.21 0.35", "O 147 (Ga3) 2.82 6.04 6.18 5.82 6.38 0.16", "O 163 (InGa2) 2.98 4.49 4.39 4.15 4.55 0.76", "O 109 (Ga3) 3.00 6.12 6.56 6.22 6.76 0.19", "O 156 (Ga3) 3.02 6.46 6.32 5.96 6.52 0.20", "O 129 (InGa3) 3.11 -1.60 1.90 1.83 1.95 0.50", "O 102 (InGa2) 3.11 6.17 6.05 5.61 6.30 0.05", "In 1 (5 O) 3.16 -171 -200 -197 -211 0.52", "O 120 (InGa2) 3.22 -5.67 -5.37 -5.18 -5.53 0.80", "O 141 (InGa2) 3.22 4.37 4.58 4.35 4.74 0.73", "Ga 34 (5 O) 3.48 9.8 8.9 -9.0 -9.2 0.99", "O 142 (In2Ga) 3.49 5.14 5.64 5.26 5.90 0.74", "Ga 30 (5 O) 3.69 17.6 21.1 21.2 21.9 0.44", "Ga 40 (4 O) 3.70 -11.4 -13.9 -14.0 -14.6 0.56", "O 76 (InGa3) 3.70 4.83 4.34 4.19 4.40 0.53", "Ga 70 (5 O) 3.85 14.4 12.0 12.1 12.4 0.62", "O 103 (In2Ga2) 3.91 3.68 3.29 3.22 3.35 0.79", "In 19 (6 O) 3.93 155 -165 -163 -173 0.91"]}, "run_times": ["r²SCAN ground state, with core levels and field gradients, in VASP, 2 runs (180 atoms): 441 to 533 s each on 16 vCPUs (AMD EPYC).", "LAK ground state, with core levels and field gradients, in VASP (180 atoms): 1,352 s on 16 vCPUs (AMD EPYC).", "HSE06 ground state, with core levels and field gradients, in VASP (180 atoms): 3,384 s on 16 vCPUs (AMD EPYC)."]}